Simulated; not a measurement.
{"formula": "Rb3SrCe2S6", "space_group": "C2/m", "property": "magnetic ground state among collinear orders", "method": {"name": "r²SCAN+rVV10", "program": "dft", "known_error": "On compounds of Ce, Yb and the actinides in our tests, it told rightly whether a magnet has a net moment or is an antiferromagnet in 29 of 41, and gave moments to 30 of 43 that have no magnetic order. Its competing phases and elements may have used any of our builds. Put on one zero, their energies agreed within 0.13 meV per atom in nine of ten, but about one magnetic run in fifty ended in another state."}, "notes": ["The moments are spins alone, and a site's is that within a sphere whose radius is about 0.4 of its atom's shortest bond.", "r²SCAN leaves the 4f electron of trivalent Ce at the Fermi level, which can make an insulator a metal. A partly filled 4f shell has several states in r²SCAN, and a calculation can end in one that is up to 0.1 eV per atom above the lowest.", "r²SCAN+rVV10 can give a metal moments that are too large, or that the real one lacks, and can choose the wrong order.", "The moment on Ce is the spin alone, without the orbital moment, which opposes the spin and is usually larger."], "caution": "Some of these results are doubtful; see the notes after them.", "structure": {"cell": {"a": 7.324, "b": 12.677, "c": 7.965, "beta": 107.86}, "sites": [["Rb", "2a", 0, 0, 0], ["Rb", "4g", 0, 0.3388, 0], ["Sr", "2d", 0, 0.5, 0.5], ["Ce", "4h", 0, 0.1673, 0.5], ["S", "4i", 0.2135, 0, 0.6969], ["S", "8j", 0.2426, 0.3235, 0.6989]], "relaxed_in": "r²SCAN+rVV10", "starting_structure": "a calculated one from the Alexandria database"}, "values": {"magnetic_order": "antiferromagnetic", "kind_of_order_is_decided_in_this_method": false, "net_moment_μB_per_formula_unit": 0.0, "site_moments_μB": {"Ce": [0.56, -0.56]}, "list_of_orders": [{"order": "the ground state's order (spins opposed in half of the Ce–Ce pairs at 4.22 Å, none at 4.24 Å and half at 7.96 Å)", "energy_meV_per_magnetic_atom": -64}, {"order": "spins opposed in half of the Ce–Ce pairs at 4.22 Å, all at 4.24 Å and half at 7.96 Å", "energy_meV_per_magnetic_atom": -63}, {"order": "spins opposed in all of the Ce–Ce pairs at 4.22 Å, none at 4.24 Å and all at 7.96 Å", "energy_meV_per_magnetic_atom": -62}, {"order": "spins opposed in all of the Ce–Ce pairs at 4.22 Å, none at 4.24 Å and none at 7.96 Å", "energy_meV_per_magnetic_atom": -62}, {"order": "parallel spins", "energy_meV_per_magnetic_atom": 0}]}, "ground_state": {"method": "r²SCAN+rVV10", "program": "dft", "energy_above_hull_meV_per_atom": 0}, "notes_on_the_results": {"notes": ["By their coarse meshes of k-points, the list's energies can be several meV off.", "The magnetic order is undecided, since the states that were compared may fill their orbitals differently. The values are for the one that ends lowest. Spins are opposed in half of the Ce–Ce pairs at 4.22 Å and in none at 4.24 Å. The spins form (1 1 −1) layers 1.9 to 3.7 Å apart, two up and two down.", "This is the lowest state found from 11 collinear starts. The list's distances and energies, per Ce, are from rougher runs with fewer k-points, on the structure relaxed from parallel spins. With the full k-points, and relaxed only where that promised a gain, this state lies 64 meV per Ce below parallel spins. Relaxing this order promised next to no gain, so its structure is the one to which the parallel start relaxed. The list leaves out further states, from −61 up.", "In our runs on such 4f spins, the parallel order and the best opposed one mostly lie within a few meV, so a difference this large probably comes from another filling of the 4f orbitals. So the order is in doubt.", "The ground state's Fermi level lies less than 0.1 eV above a gap of about 1.3 eV, with 2 electrons between them for every 24 atoms, and less than 0.1 eV below a gap of about 0.6 eV, with 2 holes between them for every 24 atoms."]}}